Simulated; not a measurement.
{"formula": "Bi2ZnZrO6", "space_group": "R3", "property": "point defect", "of": {"defect": "Zn vacancy"}, "method": {"name": "DD-RSH-CAM supercell at one k-point, with the atoms held where r²SCAN left them after a search in PBEsol, and corrected for its size", "program": "VASP 6.6.1, with our DFT code for the band gap and the permittivities, and pydefect 0.10.1 for the correction"}, "notes": ["Charges from +4 to −2 were calculated, in a supercell of 60 atoms whose images lie 10.0 Å apart. There, at one mean-value k-point, away from Γ, VASP relaxed 37 defect structures with PBEsol, and then, with r²SCAN, the best at each charge that the defect held. A relaxation stops, often at its first step in the second functional, once it is predicted to gain under 4 meV more in the first or 8 meV in the second, and that gain is counted. One that runs out of steps may have up to 50 meV left. The size correction (after Kumagai and Oba) uses a static permittivity of 26 to 39 by axis.", "At a charge of 0 or above, the vacancy's holes can bond the anions around it in many ways. So further starting structures brought those anions together, or moved one towards the empty site. The most promising new structures, if any, were also relaxed in r²SCAN, and count where it finds them clearly lower. A still lower one isn't ruled out.", "Only the nearest neighbours are listed, so longer bonds may be left out.", "The remaining notes are on the crystal's structure and ground state.", "With spin–orbit coupling a gap in r²SCAN is usually too narrow, so it needn't be nearer the real one than the gap without."], "caution": "Some of these results are doubtful; see the notes after them.", "structure": {"cell": {"a": 5.761, "c": 14.417}, "sites": [["Bi", "3a", 0, 0, 0], ["Bi", "3a", 0, 0, 0.4999], ["Zn", "3a", 0, 0, 0.2215], ["Zr", "3a", 0, 0, 0.7154], ["O", "9b", 0.0991, 0.3549, 0.7763], ["O", "9b", 0.0974, 0.7345, 0.2766]], "relaxed_in": "r²SCAN", "starting_structure": "a calculated one from the Alexandria database"}, "values": {"host_band_gap_eV": 4.85, "stable_charges": null, "transition_levels": [{"charges": "+4/+3", "above_valence_band_eV": null, "below_conduction_band_eV": null}, {"charges": "+3/+2", "above_valence_band_eV": null, "below_conduction_band_eV": null}, {"charges": "+2/-2", "above_valence_band_eV": null, "below_conduction_band_eV": null}]}, "ground_state": {"method": "r²SCAN", "program": "our DFT code", "energy_above_hull_meV_per_atom": 74, "magnetic_order": "none"}, "notes_on_the_results": {"notes": ["VASP then ran DD-RSH-CAM on six of the defect's structures and on the perfect cell, with the atoms held. Those are the states that were stable in r²SCAN or might become so, and the hybrid hasn't tested any other charge. The valence-band top is the perfect cell's highest level, moved by r²SCAN's step from its k-point to the true top, and the gap of 4.8 eV is DD-RSH-CAM's by our DFT code. These values leave out spin–orbit coupling, which narrows the ground state's gap by 0.44 eV. DD-RSH-CAM's share of exact exchange falls from 100% at short range to 18% at long range, which is the inverse of the crystal's electronic permittivity, and is half way between at 0.3 Å. Where a band edge is made of d levels whose shell isn't full, DD-RSH-CAM's gap can be far too wide: by 1 to 3 eV in the monoxides from MnO to NiO (Liu et al., 2020, J. Phys.: Condens. Matter 32, 015502). In our tests it is 0.7 eV too wide in TiO₂, whose shell is empty, and in LiCoO₂, whose cobalt has no moment, it is 6.5 eV where HSE06 gives 4.2.", "The study in r²SCAN has these doubts. At a charge of +2, but for the move of the valence-band top to HSE06's, holes are bound hardly more deeply than in the perfect crystal, if at all, and may lie on the host. So that charge isn't counted. With the Fermi level at the conduction-band bottom, Zr on Zn's site and a distant vacancy of Zr together cost 2.2 eV less, so there this vacancy may turn into such a pair. With the Fermi level at the conduction-band bottom, Bi on Zn's site and a distant vacancy of Bi together cost 1.9 eV less, so there this vacancy may turn into such a pair. Whether a charge more positive than −1 is stable isn't known, since that turns on an energy that this method can't give. The hybrid ran only on its structures, so a level beside a charge of +2 isn't settled here either.", "As the Fermi level rises through the gap, the defect's charge seems to go from +4 to +3, then +2, then −2. (+4/+3) isn't settled, and came out 0.39 eV above the valence-band top and 4.45 eV below the conduction-band bottom. (+3/+2) isn't settled, and came out 1.31 eV above the valence-band top and 3.53 eV below the conduction-band bottom. (+2/−2) isn't settled: at a charge of −1, the search for a trapped hole found only one that has at most a quarter of its orbital on any one atom, and whose depth this method can't give. Such a carrier can still be a small polaron that one atom shares with its neighbours. By r²SCAN or r²SCAN+rVV10, with the self-interaction taken out, most that we examined had over two thirds of their orbital on seven atoms. Whatever that state's energy, the charges 0 and −2 cross 1.59 eV above the valence-band top and 3.26 eV below the conduction-band bottom. The charge of +2 may not be stable at all, since the state at a charge of −1 may lie lower.", "Counting from the valence-band top, the study from r²SCAN's energies, in HSE06's gap of 4.3 eV, has (+3/+2) at 0.99 eV; (+2/0) at 1.20 eV; (0/−2) unsettled at 1.22 eV. That puts (+3/+2) 3.27 eV and (+2/0) 3.06 eV below HSE06's conduction-band bottom. Not all of that study's levels are settled.", "At a charge of −2, its 6 nearest O (at first 2.04 to 2.29 Å away) move about 0.15 Å outwards. At a charge of +2, its 6 nearest O (at first 2.04 to 2.29 Å away) move by 0.1 to 0.5 Å outwards. At a charge of +3, with one unpaired electron and 62% of the atoms' spin on three O, its 6 nearest O (at first 2.04 to 2.29 Å away) move by 0.1 to 0.5 Å outwards. At a charge of +4, one O atom nearby moves 2.1 Å, into the empty site, and then has 2 O at 1.41 to 1.45 Å.", "At a charge of +4, DD-RSH-CAM leaves a force of 1.5 eV/Å, net of any in the perfect cell, on an atom, so that state might gain up to some tenths of an eV by relaxing.", "The remaining notes are on the crystal's structure and ground state.", "Without spin–orbit coupling, a wide gap in r²SCAN of an oxide of Bi is typically within about 10% of the measured edge of absorption."], "on_the_method": {"known_error": "This sort of defect wasn't checked systematically, but donors' levels deeper than 0.1 eV were 0.4 eV from measured ones on average, and anion vacancies' 0.2 eV."}}, "run_times": {"this_property": ["Our DFT code, r²SCAN DFPT permittivity and Born charges with their ground state (10 atoms, 4×4×4 k-mesh, further k-points of its own for the field's response): 7 s on 16 vCPUs (AMD EPYC).", "Our DFT code, RPA@r²SCAN dielectric matrix at one q-point with its ground state (10 atoms, 4 k-points, 1,240 empty bands, 150 eV screening cutoff): 9 s on 16 vCPUs (AMD EPYC).", "Our DFT code, DD-RSH-CAM single point (10 atoms, 50 k-points): 24 s on 16 vCPUs (AMD EPYC).", "Our DFT code, DD-RSH-CAM's screened stand-in single point with band energies (10 atoms, 50 k-points, bands at 2 k-points): 58 s on 16 vCPUs (Intel Xeon).", "Our DFT code, r²SCAN single point (10 atoms, 4×4×4 k-mesh): 6 s on 4 vCPUs (AMD EPYC).", "Our DFT code, HSE06 single point with band energies (10 atoms, 50 k-points, bands at 2 k-points): 28 s on 16 vCPUs (Intel Xeon).", "Our DFT code, r²SCAN single point with band energies (10 atoms, 5×5×5 k-mesh, bands at 4 k-points): 9 s on 4 vCPUs (AMD EPYC).", "Our DFT code, r²SCAN DFPT Γ-point phonons, permittivity and Born charges with their ground state (10 atoms, 4×4×4 k-mesh, further k-points of its own for the field's response): 21 s on 16 vCPUs (AMD EPYC).", "pydefect, finite-size charge corrections, 51 runs: 2 to 5 s each on 4 vCPUs, summing to 2.2 min.", "Its runs, timed or not, include those on the perfect crystal, and the semilocal search for the defect's structures."]}}